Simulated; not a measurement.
{"formula": "Cs2KLaF6", "space_group": "P2_1/c", "property": "effective masses", "method": {"name": "r²SCAN without spin–orbit coupling or phonons, as the bare bands' conductivity masses, averaged over each edge's carriers at 300 K", "program": "The DFT code and BoltzTraP2 26.3.1", "known_error": "We have no test on bands as narrow as its holes', whose masses depend strongly on the functional, and whose real carriers often hop as small polarons, while in our tests the electrons' masses of 12 semiconductors were 8% off HSE06's."}, "notes": ["A carrier's mass is the harmonic mean over directions.", "The distance to the next band is the least at one k-point, among the states within 0.1 eV of the edge.", "Coordinates of k are in the reciprocal axes of the conventional cell.", "The remaining notes are on the crystal's structure and ground state.", "The gap of a halide in r²SCAN is typically 25 to 35% too narrow, by our tests."], "caution": "Some of these results are doubtful; see the notes after them.", "values": {"electron_mass_mₑ": 0.51, "electron_masses_by_direction_mₑ": {"normal to the ab plane": 0.5, "along b": 0.5, "along a": 0.52}, "electron_density_of_states_mass_mₑ": 0.5, "effective_density_of_conduction_states_at_300_K_per_cm3": 8.9e+18, "conduction_bottom_at": "Γ", "distance_to_the_next_conduction_band_eV": 0.43, "hole_mass_mₑ": 8.5, "hole_masses_by_direction_mₑ": {"along b": 8.3, "at 2° from the normal to the bc plane": 8.5, "at 2° from c": 8.8}, "hole_density_of_states_mass_mₑ": 19, "effective_density_of_valence_states_at_300_K_per_cm3": 2e+21, "valence_top_at": "Γ", "distance_to_the_next_valence_band_eV": 0.0}, "structure": {"cell": {"a": 6.844, "b": 6.866, "c": 11.821, "beta": 125.24}, "sites": [["Cs", "4e", 0.2415, 0.0298, 0.7491], ["K", "2a", 0, 0, 0], ["La", "2d", 0.5, 0, 0.5], ["F", "4e", 0.1971, 0.2031, 0.4642], ["F", "4e", 0.2575, 0.733, 0.4589], ["F", "4e", 0.3369, 0.0223, 0.265]], "relaxed_in": "r²SCAN", "starting_structure": "a calculated one from the Alexandria database"}, "ground_state": {"method": "r²SCAN", "program": "dft", "energy_above_hull_meV_per_atom": 20, "magnetic_order": "none"}, "notes_on_the_results": {"notes": ["With spin–orbit coupling the valence top is at the zone-boundary point k = (0.5, 0.5, −0.5), so the holes' masses may differ from these."]}, "run_times": {"this_property": ["r²SCAN single point with band energies, 5 runs (20 atoms, 24 k-points): from 6 s (bands at 40 k-points) to 24 s (bands at 320 k-points) on 16 vCPUs (AMD EPYC), summing to 87 s.", "r²SCAN single point with band energies (20 atoms, 24 k-points, bands at 5 k-points): 14 s on 4 vCPUs (Intel Xeon).", "BoltzTraP2, band interpolation and Boltzmann transport (20 atoms, 19 bands, 524 irreducible k-points): 18 s on 4 vCPUs (Intel Xeon).", "Together these used 25 vCPU-minutes."]}}